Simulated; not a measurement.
{"formula": "CaCuF5", "space_group": "C2/c", "property": "dielectric response", "method": {"name": "r²SCAN finite displacements for the vibrations and the Born charges, by forces and Berry phases, and HSE06 perturbation theory for the electronic permittivity, at 0 K, in its magnetic order and averaged over that order's domains", "program": "dft", "known_error": "In our tests of this method on magnetic insulators in which HSE06 gave a value, most of them with a U, the electronic permittivity was typically 5% from the measured one (12 crystals, whose mean errors reached 10%), and the static one typically 7% (15, many measured at room temperature, whose mean errors reached 21%)."}, "notes": ["Perturbation theory here doesn't take r²SCAN with spin, so the electronic permittivity is HSE06's, on the same structure.", "The indices and the reflectance, at normal incidence, hold well below the gap and above the vibrations, and the polarisability is by Clausius and Mossotti's relation. A single permittivity is a mean over directions, and the single index and the reflectance follow from the mean electronic permittivity. The principal indices are listed lowest first, and the birefringence is their spread.", "Tensors have x along a and y in the plane of a and b, and a Born tensor is that of the atom at its site's listed position, with a row for each direction of the field. An element's sites are numbered in the structure's order.", "The listed frequencies are harmonic, at Γ and transverse, with each degenerate set given once. Stability away from Γ wasn't calculated.", "The remaining notes are on the crystal's structure and ground state.", "r²SCAN can choose the wrong magnetic order, or give one to a crystal that really has none."], "caution": "Some of these results are doubtful; see the notes after them.", "structure": {"cell": {"a": 8.902, "b": 6.374, "c": 7.491, "beta": 114.98}, "sites": [["Ca", "4e", 0, 0.454, 0.25], ["Cu", "4a", 0, 0, 0], ["F", "4e", 0, 0.0663, 0.25], ["F", "8f", 0.0132, 0.293, 0.9747], ["F", "8f", 0.2278, 0.0221, 0.6173]], "relaxed_in": "r²SCAN", "starting_structure": "a calculated one from the Alexandria database"}, "values": {"static_permittivity": 6.37, "electronic_permittivity": 2.64, "ionic_permittivity": 3.73, "refractive_index": 1.63, "principal_refractive_indices": [1.598, 1.615, 1.662], "birefringence": 0.064, "reflectance_below_the_gap": 0.057, "electronic_polarisability_Å3_per_formula_unit": 8.13, "static_permittivity_tensor": [[5.59, 0, -0.68], [0, 6.76, 0], [-0.68, 0, 6.75]], "electronic_permittivity_tensor": [[2.63, 0, -0.06], [0, 2.55, 0], [-0.06, 0, 2.74]], "born_charges_e": [{"site": "Ca", "mean": 2.69, "tensor": [[2.87, 0, 0.22], [0, 2.76, 0], [0.26, 0, 2.45]]}, {"site": "Cu", "mean": 2.77, "tensor": [[2.59, -0.29, -0.36], [-0.03, 2.52, 0.06], [-0.37, 0.52, 3.21]]}, {"site": "F1", "mean": -1.12, "tensor": [[-0.68, 0, 0.84], [0, -0.61, 0], [0.84, 0, -2.08]]}, {"site": "F2", "mean": -1.1, "tensor": [[-0.61, -0.1, 0.18], [-0.07, -1.77, 0.12], [0.18, 0.12, -0.91]]}, {"site": "F3", "mean": -1.07, "tensor": [[-1.78, -0.13, -0.53], [-0.07, -0.56, -0.03], [-0.54, -0.02, -0.88]]}], "infrared_active_frequencies_cm-1": [119, 137, 141, 173, 182, 203, 223, 240, 246, 251, 263, 271, 299, 313, 319, 382, 473, 481, 497, 561, 584], "permittivity_that_each_adds": [0.11, 0.44, 0.09, 0.15, 0.46, 0.02, 0.06, 0.45, 0.37, 0.02, 0.0, 0.03, 0.01, 0.09, 0.54, 0.01, 0.14, 0.28, 0.14, 0.31, 0.01], "other_optical_frequencies_cm-1": [26, 44, 60, 153, 166, 205, 222, 239, 242, 257, 262, 289, 319, 436, 443, 467, 557, 558], "highest_polar_longitudinal_frequency_cm-1": 663}, "ground_state": {"method": "r²SCAN", "program": "dft", "energy_above_hull_meV_per_atom": 9, "magnetic_order": "antiferromagnetic"}, "notes_on_the_results": {"notes": ["Of the 3.73 that the ions add to the mean permittivity, 0.54 comes from the vibration at 319 cm⁻¹ (kinetic energy 63% F, 20% Ca and 17% Cu), 0.46 from that at 182 cm⁻¹ (73% F, 15% Ca and 12% Cu) and 0.45 from that at 240 cm⁻¹ (57% F and 41% Ca). The lowest vibration that adds 0.1 or more is at 119 cm⁻¹ (71% F and 24% Cu), and adds 0.11. The polar vibrations' mean frequency, weighted by what each adds and taken over inverse squares, is 215 cm⁻¹.", "The lowest optical vibration's kinetic energy is 100% F, and the highest one's 74% F and 26% Cu.", "The lowest vibration at Γ, at 26 cm⁻¹, is too near zero to tell whether the crystal would distort.", "Where the gap without exact exchange is narrow or closed, as it is here, HSE06's electronic permittivity can be far off.", "The structure's symmetry forbids piezoelectricity.", "For comparison, the crystal was relaxed again and calculated wholly in PBEsol, with a U of 7 eV on Cu. Its volume there is 0.3% larger. Its gap on the k-mesh is then 1.24 eV. That gives a mean electronic permittivity of 3.55 and a static one of 7.84, with the lowest vibration at 26 cm⁻¹. That relaxation, and any run in PBEsol with phonons or Berry phases, count in this record's times, but not in its values.", "The remaining notes are on the crystal's structure and ground state.", "The crystal's relaxation began in space group P-1 with 14 atoms in the primitive cell, and ended within 0.03 Å of the higher symmetry of space group C2/c.", "Without a U, the gap in r²SCAN of a compound with moments on an open d shell can be several times too narrow."]}, "run_times": {"this_property": ["r²SCAN finite-difference Γ-point phonons with their ground state (28 atoms, 72 k-points, spin-polarised): 16 min on 16 vCPUs (AMD EPYC).", "r²SCAN single point with Berry-phase polarisation, 43 runs (28 atoms, 140 k-points, spin-polarised): 30 s to 1.7 min each on 16 vCPUs (AMD EPYC), summing to 55 min.", "HSE06 single point (28 atoms, 24 k-points, spin-polarised): 54 s on 16 vCPUs (AMD EPYC).", "HSE06 DFPT permittivity and Born charges with their ground state (28 atoms, 24 k-points, further k-points of its own for the field's response, spin-polarised): 8.6 min on 32 vCPUs (AMD EPYC).", "PBEsol+U single point, 2 runs (28 atoms, spin-polarised): 6 s (30 k-points) and 26 s (120 k-points) on 16 vCPUs (AMD EPYC).", "PBEsol+U relaxation (28 atoms, 30 k-points, spin-polarised, 4 steps): 12 s on 16 vCPUs (AMD EPYC).", "PBEsol+U single point with band energies, 3 runs (28 atoms, 120 k-points, spin-polarised): from 31 s (bands at 15 k-points) to 59 s (bands at 111 k-points) on 16 vCPUs (AMD EPYC), summing to 2.1 min.", "PBEsol+U DFPT Γ-point phonons, permittivity and Born charges with their ground state (28 atoms, 72 k-points, further k-points of its own for the field's response, spin-polarised): 5.2 min on 16 vCPUs (AMD EPYC).", "Together these used 26 vCPU-hours."]}}